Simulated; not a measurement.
{"material": "PtBi₂ on InAlP₂(110)", "family": "metallic compounds on III–V and II–VI semiconductors", "design": {"semiconductor": "InAlP2", "face": "(110)", "contact": "PtBi2"}, "name": "PtBi₂ on InAlP₂(110)", "semiconductor": "InAlP2", "semiconductor_face": "(110)", "contact": "PtBi2", "contact_structure": "relaxed from COD 9012345", "contact_space_group": "Pa-3", "spin": "none, so any magnetic order is left out", "terminating_element": null, "segregated_element": null, "method": "Periodic cells of alternating semiconductor and contact, each with two interfaces and its own orientation of the contact, which takes the strain. The learned potential PET-MAD chose each cell's endings and arrangement. Our DFT code then relaxed all but the semiconductor's middle in r²SCAN (PAW, 480 eV). A barrier joins r²SCAN's Fermi level to the bulk's HSE06 band edges through the electrostatic potential in that middle, with spin–orbit coupling in the valence edge. It and the interface energy are means of the cell's two interfaces. The interface energy is against the bulk semiconductor and the strained contact, whose strain energy is the learned potential's, at the chemical potentials given, which are in the middle of any range that is left free, and against the pure element for any added atoms. That with no reservoir has each cell at the potentials that favour it least, of those that the two crystals allow with the difference between the two mixed elements held as given. A relaxation has settled once its forces are under 0.12 eV/Å and the next step promises under 0.03 eV, or once they are under 0.35 eV/Å and two steps have gained under 0.03 eV.", "check_against_measurements": {"summary": "This method failed its comparison with measurements on such contacts. Against 47 published barriers of cleanly laid contacts on III–V crystals, nearly all pure metals and two on an antimony-covered face, it was 0.30 eV off (root mean square), and 0.19 eV too low on average. The difference between two contacts on one crystal was 0.22 eV off, which is worse than the 0.17 eV of predicting none, though the difference between two semiconductors under one metal did beat that. These compounds, the ordered alloys and interface energies are unchecked. So these values are this method's, and aren't known to be a real contact's.", "properties": {}}, "notes": ["with one cell, the barrier is that of the arrangement found, and another search could give a different one", "every interface is clean and at 0 K; the search lets the outer 3 to 4 Å of each crystal mix, which for a reactive metal can take up most or all of the contact, as that may be only 11 Å thick", "the search is short and can miss the lowest arrangement, and the barriers have no image lowering or band bending", "the k-mesh is shifted to leave out the zone's centre, so states at a band's very edge aren't sampled; a negative barrier means that the Fermi level lies in the band, and its size is rough", "VASP supplied the band edges' small steps from the k-mesh to the true extrema, and the spin–orbit shift", "the two mixed elements' chemical potentials differ as the energies of formation of InP and AlP do, or as nearly as the contact allows", "InAlP₂ is an ordered crystal, which stands for the alloy with equal parts"], "electron_barrier_eV": 1.39, "hole_barrier_eV": 0.85, "hse06_band_gap_eV": 2.23, "interface_energy_J_per_m2": 0.68, "interface_energy_with_no_reservoir_J_per_m2": 0.78, "values_are": "means over the cells", "cells_without_a_result": 0, "barrier_standard_error_eV": 0.16, "barrier_standard_error_is": "from the difference between a cell's two interfaces", "chemical_potentials_against_the_elements_eV": {"In": -0.36, "Al": -1.1, "P": -0.36, "Pt": -0.4, "Bi": -0.2}, "cells": [{"contact_face": "(110)", "contact_strains_percent": [3.0, 2.6], "area_angstrom2": 68.5, "formula": "Al18Bi24In21P39Pt14", "electron_barrier_eV": 1.39, "hole_barrier_eV": 0.85, "interface_energy_J_per_m2": 0.68, "rough_electron_barriers_at_the_semiconductors_upper_and_lower_faces_from_the_field_in_its_middle_eV": [1.55, 1.23], "k_mesh": [4, 4, 1], "largest_force_eV_per_angstrom": 0.092, "relaxation_settled": true, "thickest_mixed_layer_angstrom": 0.1, "contact_atoms": 38, "contact_atoms_over_3.6_angstrom_from_the_semiconductors": 24, "structure_from_the_learned_potential": {"lattice_angstrom": [[4.012, 5.692, 0.0], [-8.024, 5.692, 0.0], [1.657, -0.157, 40.601]], "species": ["Pt", "Bi", "Pt", "Bi", "Bi", "Bi", "Bi", "Pt", "Pt", "Bi", "Pt", "In", "In", "P", "P", "In", "P", "P", "P", "Al", "P", "Al", "Al", "In", "In", "In", "P", "P", "P", "Al", "P", "Al", "P", "Al", "P", "In", "In", "In", "P", "P", "P", "Al", "P", "Al", "P", "Al", "P", "In", "In", "In", "P", "P", "P", "Al", "P", "Al", "P", "Al", "P", "In", "In", "In", "P", "P", "P", "Al", "P", "Al", "P", "Al", "P", "P", "P", "P", "In", "In", "In", "Al", "Al", "Al", "P", "P", "P", "P", "P", "P", "In", "In", "Pt", "In", "Bi", "Bi", "Pt", "Bi", "Bi", "Pt", "Bi", "Bi", "Bi", "Pt", "Pt", "Bi", "Bi", "Bi", "Bi", "Pt", "Pt", "Bi", "Bi", "Bi", "Bi", "Pt", "Pt", "Bi", "Bi", "Bi"], "cartesian_positions_angstrom": [[0.069, 1.86, -16.355], [-1.444, 6.148, -16.234], [-3.978, 4.755, -16.276], [-2.459, 9.026, -16.233], [-2.504, 2.551, -15.344], [1.54, 3.943, -15.172], [-4.557, 6.18, -13.984], [0.149, 6.167, -13.902], [-3.972, 8.976, -13.883], [-7.703, 6.124, -13.835], [-1.986, 4.465, -13.173], [-1.617, 7.976, -12.602], [-2.06, 1.881, -12.392], [0.03, 4.693, -12.098], [-4.016, 4.361, -12.069], [1.998, 3.045, -11.909], [-3.68, 9.853, -11.702], [-2.005, 6.996, -10.155], [-6.011, 6.981, -10.066], [-3.985, 5.669, -10.066], [2.022, 6.932, -9.966], [-0.039, 5.704, -9.94], [-3.992, 11.359, -9.94], [-1.997, 8.494, -8.103], [-5.994, 8.52, -8.033], [-2.019, 2.876, -8.02], [-4.03, 4.406, -8.036], [0.014, 4.367, -7.992], [-3.987, 10.057, -7.967], [-4.012, 5.692, -6.018], [-2.006, 6.986, -6.018], [-8.024, 5.692, -6.018], [-6.018, 6.986, -6.018], [0.0, 5.692, -6.018], [2.006, 6.986, -6.018], [-2.006, 8.538, -4.012], [2.006, 2.846, -4.012], [-2.006, 2.846, -4.012], [-4.012, 4.398, -4.012], [-4.012, 10.09, -4.012], [0.0, 4.398, -4.012], [-4.012, 5.692, -2.006], [-2.006, 6.986, -2.006], [-8.024, 5.692, -2.006], [-6.018, 6.986, -2.006], [0.0, 5.692, -2.006], [2.006, 6.986, -2.006], [-2.006, 8.538, 0.0], [2.006, 2.846, 0.0], [-2.006, 2.846, 0.0], [-4.012, 4.398, 0.0], [-4.012, 10.09, 0.0], [0.0, 4.398, 0.0], [-4.012, 5.692, 2.006], [-2.006, 6.986, 2.006], [-8.024, 5.692, 2.006], [-6.018, 6.986, 2.006], [0.0, 5.692, 2.006], [2.006, 6.986, 2.006], [-2.006, 8.538, 4.012], [2.006, 2.846, 4.012], [-2.006, 2.846, 4.012], [-4.012, 4.398, 4.012], [-4.012, 10.09, 4.012], [0.0, 4.398, 4.012], [-4.012, 5.692, 6.018], [-2.006, 6.986, 6.018], [-8.024, 5.692, 6.018], [-6.018, 6.986, 6.018], [0.0, 5.692, 6.018], [2.006, 6.986, 6.018], [-0.025, 4.322, 7.935], [-4.02, 10.059, 7.961], [-3.997, 4.389, 7.991], [-1.998, 8.544, 8.046], [-6.026, 8.509, 8.07], [-2.033, 2.781, 8.168], [0.024, 5.626, 9.883], [-4.01, 5.762, 9.921], [-4.004, 11.335, 9.949], [-1.943, 6.975, 10.037], [-6.044, 6.988, 10.096], [2.009, 6.882, 10.248], [-3.95, 9.838, 11.773], [-3.999, 4.522, 11.893], [0.141, 4.514, 11.924], [-1.868, 8.449, 12.166], [-6.085, 8.436, 12.275], [1.394, 6.432, 12.618], [-1.917, 3.289, 12.784], [-3.757, 6.376, 13.808], [3.815, 5.78, 13.795], [-6.187, 7.385, 14.79], [0.164, 5.985, 15.043], [-0.726, 8.873, 15.112], [-2.253, 4.523, 15.224], [-0.681, 2.446, 16.158], [-4.808, 9.49, 16.081], [-5.874, 6.004, 17.267], [-2.311, 8.891, 17.349], [1.821, 5.992, 17.281], [-2.825, 6.143, 17.43], [0.318, 8.187, 18.394], [0.311, 3.961, 18.573], [3.291, 6.066, 19.644], [-6.284, 7.444, 19.652], [-2.263, 4.618, 19.656], [-3.831, 8.835, 19.679], [-4.815, 5.242, 20.73], [-0.771, 6.712, 20.847], [-1.827, 3.13, 21.97], [1.736, 6.022, 21.991], [-2.261, 8.833, 21.985], [1.235, 3.24, 21.971], [-3.733, 11.0, 23.045], [-3.776, 6.742, 23.152]]}, "structure_relaxed_in_r2scan": {"lattice_angstrom": [[4.012, 5.692, 0.0], [-8.024, 5.692, 0.0], [1.704, -0.183, 40.672]], "species": ["Pt", "Bi", "Pt", "Bi", "Bi", "Bi", "Bi", "Pt", "Pt", "Bi", "Pt", "In", "In", "P", "P", "In", "P", "P", "P", "Al", "P", "Al", "Al", "In", "In", "In", "P", "P", "P", "Al", "P", "Al", "P", "Al", "P", "In", "In", "In", "P", "P", "P", "Al", "P", "Al", "P", "Al", "P", "In", "In", "In", "P", "P", "P", "Al", "P", "Al", "P", "Al", "P", "In", "In", "In", "P", "P", "P", "Al", "P", "Al", "P", "Al", "P", "P", "P", "P", "In", "In", "In", "Al", "Al", "Al", "P", "P", "P", "P", "P", "P", "In", "In", "Pt", "In", "Bi", "Bi", "Pt", "Bi", "Bi", "Pt", "Bi", "Bi", "Bi", "Pt", "Pt", "Bi", "Bi", "Bi", "Bi", "Pt", "Pt", "Bi", "Bi", "Bi", "Bi", "Pt", "Pt", "Bi", "Bi", "Bi"], "cartesian_positions_angstrom": [[0.013, 1.868, -16.379], [-1.425, 6.174, -16.283], [-3.973, 4.753, -16.333], [-2.456, 9.045, -16.276], [-2.5, 2.615, -15.258], [1.502, 3.921, -15.13], [-4.444, 6.118, -13.979], [0.081, 6.164, -13.924], [-3.958, 8.948, -13.912], [-7.658, 6.128, -13.863], [-2.001, 4.475, -13.049], [-1.634, 7.953, -12.601], [-2.04, 1.828, -12.39], [0.089, 4.687, -12.118], [-4.061, 4.322, -12.013], [2.018, 3.014, -11.936], [-3.715, 9.855, -11.732], [-2.007, 6.999, -10.148], [-6.019, 6.984, -10.065], [-3.992, 5.679, -10.041], [2.013, 6.908, -9.956], [-0.045, 5.692, -9.939], [-3.989, 11.352, -9.941], [-1.994, 8.496, -8.089], [-5.994, 8.518, -8.032], [-2.019, 2.872, -8.017], [-4.026, 4.404, -8.028], [0.01, 4.361, -7.992], [-3.985, 10.055, -7.974], [-4.012, 5.692, -6.018], [-2.006, 6.986, -6.018], [-8.024, 5.692, -6.018], [-6.018, 6.986, -6.018], [0.0, 5.692, -6.018], [2.006, 6.986, -6.018], [-2.006, 8.538, -4.012], [2.006, 2.846, -4.012], [-2.006, 2.846, -4.012], [-4.012, 4.398, -4.012], [-4.012, 10.09, -4.012], [0.0, 4.398, -4.012], [-4.012, 5.692, -2.006], [-2.006, 6.986, -2.006], [-8.024, 5.692, -2.006], [-6.018, 6.986, -2.006], [0.0, 5.692, -2.006], [2.006, 6.986, -2.006], [-2.006, 8.538, 0.0], [2.006, 2.846, 0.0], [-2.006, 2.846, 0.0], [-4.012, 4.398, 0.0], [-4.012, 10.09, 0.0], [0.0, 4.398, 0.0], [-4.012, 5.692, 2.006], [-2.006, 6.986, 2.006], [-8.024, 5.692, 2.006], [-6.018, 6.986, 2.006], [0.0, 5.692, 2.006], [2.006, 6.986, 2.006], [-2.006, 8.538, 4.012], [2.006, 2.846, 4.012], [-2.006, 2.846, 4.012], [-4.012, 4.398, 4.012], [-4.012, 10.09, 4.012], [0.0, 4.398, 4.012], [-4.012, 5.692, 6.018], [-2.006, 6.986, 6.018], [-8.024, 5.692, 6.018], [-6.018, 6.986, 6.018], [0.0, 5.692, 6.018], [2.006, 6.986, 6.018], [-0.034, 4.304, 7.913], [-4.022, 10.062, 7.972], [-3.994, 4.384, 7.983], [-1.998, 8.548, 8.03], [-6.027, 8.509, 8.061], [-2.036, 2.766, 8.157], [0.027, 5.607, 9.849], [-4.006, 5.768, 9.892], [-4.012, 11.347, 9.951], [-1.937, 6.969, 10.015], [-6.043, 6.994, 10.104], [1.985, 6.878, 10.228], [-3.923, 9.838, 11.777], [-3.982, 4.504, 11.848], [0.151, 4.526, 11.912], [-1.831, 8.439, 12.125], [-6.07, 8.445, 12.275], [1.418, 6.418, 12.633], [-1.892, 3.301, 12.782], [-3.756, 6.35, 13.789], [3.848, 5.816, 13.774], [-6.181, 7.396, 14.821], [0.181, 5.943, 15.061], [-0.768, 8.838, 15.104], [-2.276, 4.486, 15.237], [-0.71, 2.441, 16.183], [-4.836, 9.517, 16.078], [-5.822, 6.014, 17.291], [-2.313, 8.906, 17.366], [1.816, 5.995, 17.322], [-2.788, 6.132, 17.448], [0.297, 8.193, 18.453], [0.297, 3.964, 18.569], [3.285, 6.068, 19.652], [-6.293, 7.463, 19.665], [-2.295, 4.633, 19.713], [-3.816, 8.854, 19.71], [-4.827, 5.273, 20.778], [-0.798, 6.722, 20.887], [-1.796, 3.128, 21.988], [1.742, 6.019, 21.987], [-2.273, 8.861, 22.023], [1.25, 3.218, 22.007], [-3.771, 10.975, 23.142], [-3.757, 6.74, 23.214]]}}], "notes_on_the_results": {"notes": ["the search could add or remove atoms at the chemical potentials given, as if from a reservoir, and the interface energy includes what that gained; had the two crystals been their only source, with pure elements left over or the alloy's proportions shifted, the same cells would give 0.78 J/m², or less if those elements reacted in turn"]}, "run_times": ["structure search with the learned potential PET-MAD (116 atoms): 503 s on 16 vCPUs (AMD EPYC).", "r²SCAN relaxation in our DFT code (116 atoms): 152 s on 16 vCPUs (Intel Xeon).", "r²SCAN single point in our DFT code (116 atoms): 1,048 s on 16 vCPUs (Intel Xeon)."]}